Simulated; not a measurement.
{"formula": "KAlGeO4", "space_group": "P6_3", "property": "band gap", "method": {"name": "HSE06, without phonons or spin–orbit coupling, but for the values that name the coupling", "program": "dft", "known_error": "In our tests on crystals other than halides to which it gave 4 to 6 eV, HSE06 missed 14 measured band gaps by 0.4 eV on average, nearly always too narrow, and 28 edges of absorption by as much, either way."}, "notes": ["HSE06's band edges were sought on its k-mesh, at points where the ground state's bands lie at or near their edges, and where its own levels pointed to a narrower gap. So a place that symmetry doesn't fix is usually taken from those bands, and is only rough.", "Coordinates of k are in the reciprocal axes of the conventional cell."], "values": {"band_gap_eV": 5.7, "gap_type": "indirect", "valence_top_at": "near k = (0, 0, 0.3)", "conduction_bottom_at": "Γ", "least_direct_gap_eV": 5.8, "least_direct_gap_at": "near k = (0, 0, 0.07)", "band_gap_with_spin_orbit_eV": 5.7}, "structure": {"cell": {"a": 5.234, "c": 9.041}, "sites": [["K", "2a", 0, 0, 0], ["Al", "2b", "1/3", "2/3", 0.1897], ["Ge", "2b", "1/3", "2/3", 0.8061], ["O", "2b", "1/3", "2/3", 0.998], ["O", "6c", -0.0008, 0.3658, 0.2485]], "relaxed_in": "r²SCAN", "starting_structure": "a calculated one from the Open Quantum Materials Database"}, "ground_state": {"method": "r²SCAN", "program": "dft", "energy_above_hull_meV_per_atom": 11, "band_gap_eV": 4.55, "magnetic_order": "none"}, "notes_on_the_results": {"notes": ["At their nearest, the two edges' k-points lie 0.21 Å⁻¹ apart.", "Spin–orbit coupling doesn't change the gap in r²SCAN on this structure, and so is taken not to change HSE06's.", "The remaining notes are on the crystal's structure and ground state.", "The crystal lies 11 meV per atom above another structure of this formula, one from the Materials Project in space group P6_3 too but with its atoms arranged differently."]}, "run_times": {"this_property": ["HSE06 single point with band energies (14 atoms, 32 k-points, bands at 5 k-points): 19 s on 16 vCPUs (Intel Xeon).", "r²SCAN+SOC single point with band energies (14 atoms, 75 k-points, with a search for the band edges over many further k-points): 16 s on 16 vCPUs (AMD EPYC).", "Together these used 9.3 vCPU-minutes.", "Of these, the runs added for a study of the band edges with spin–orbit coupling (methods run: r²SCAN+SOC) used 4.3 vCPU-minutes.", "A calculation may also rest on runs that weren't added for it."]}}